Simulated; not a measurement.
{"film": "amorphous In–Si oxide (In:Si = 5:1)", "defect": "one added H", "series": "Added H atoms in amorphous In–Si oxide (In:Si = 5:1), from site to site", "method": "Plane-wave PAW DFT in our DFT code, at the one k-point (¼, ¼, ¼) and at the film's own fixed lattice. r²SCAN found the structures, with the middle of a smooth cutoff at 330 eV in the searches and then at 540 eV. HSE06, DD-PBE0 and HISS are single points at those structures, at 510 eV. DD-PBE0 has 1/ε∞ = 0.274 of exact exchange, by the film's calculated ε∞, and HISS is a double range-separated hybrid. An even number of electrons was relaxed without spin, and then tested for a lower magnetic state in r²SCAN, but in the hybrids only at saddles with a narrow gap. \"HSE06, relaxed\" is no single point, but has each structure converged again in HSE06. At each charge DFT relaxed starting structures about the site, and for a full shell that stayed there a learned potential proposed more. The lowest form at the site was taken, which needn't be the lowest in the cell. Where hops were searched, it then settled, step by step, into any lower minimum that it reaches with its electrons kept, either over less than 0.2 eV or, if that minimum is no hop away, by a way no higher than its lowest hop. Values are for the settled form unless they say otherwise. H was searched throughout one sphere, of radius 3.5 Å about an O, so its forms lie at different places. At +1 it's a hydroxyl. At −1 it was searched as H⁻ on metal, and separately as a hydroxyl beside two electrons that metals trap within 4.2 Å of the H, and a level takes the lower of those in each method unless it says otherwise. That second search mostly began by drawing two metals together as the O between them made way, or by making room for a lone pair on any Sn, Sb or Ge. It had no learned potential, hops or settling, so how fast its form arises is unknown, and charge 0 wasn't started from it. A hop moves an O or H by over 1.5 Å to another site, or changes what an H is bonded to. It keeps any trapped electrons at every minimum and saddle on its way, and in r²SCAN has a barrier back of at least 0.15 eV. Its barrier is r²SCAN's highest saddle over the start, with no zero-point energy or correction for images. Where it has several, those within 0.1 eV of that one were tested too, and some lower ones, as where its prefactor is large. Its rate adds the waiting time over any of them that lengthens the wait by a quarter or more in some method. An untested one may still be the slowest. A rate is along that one way, and counts no time in any minimum but the start. A hop's end may fall further. A single hop may be undone, so these aren't the activation energies of diffusion. Climbing-image nudged elastic bands (NEBs) ran towards the likeliest neighbouring minima. A saddle was sought at each hump, and any that converged was relaxed down both sides, until saddles, or NEBs with no hump, joined the two ends, or a few rounds had run. The lowest hops found are given, with each sort of end in turn. Rates are from harmonic transition-state theory with quantum modes and no thermal expansion, times Skodje and Truhlar's tunnelling factor for a parabolic barrier. A prefactor is one saddle's rate divided by exp(−barrier/kT), so it includes the zero-point energy, which the barrier leaves out. Every method's rate has r²SCAN's prefactor, in which any other mode within 15 cm⁻¹ of zero counts as 15. The modes are the whole cell's, at the lower cutoff. Structures and charges are r²SCAN's. A metal counts as bonded to O and to H within 2.65 and 2.45 Å for In and 2.15 and 1.95 Å for Si. A bond to O is broken or made if it passes that by 0.15 Å on both sides. Coordinates are in Å from the O, the vacant site, the H or the middle of two H.", "film's_making": "The film is modelled by 6 cubic and periodic cells of 155 atoms, with no surface and no hydrogen of their own. They're fully oxidised (In at +3, Si at +4), so no cation dopes them, and they have no carriers. A learned potential cooled each from a melt, at 30 K/ps from 1,900 to 700 K, at no pressure. Its cations began mixed at random, and cells so small can't show whether they would separate. r²SCAN relaxed the cells to zero pressure, though a cube keeps a shear stress, mostly of 1 to 2 GPa, and aged them: it put a vacancy (neutral, and +2) or a proton at each O, or a hydride beside each metal atom, relaxed, undid that and relaxed again, and kept forms that were over 0.04 eV lower with no O–O or metal–metal bond. A wider search can still find lower ones. A sputtered or ALD film isn't made so, and its structure may differ.", "known_errors": "A random sample of defects was repeated, across some tens of amorphous oxides of In or Sn with various other cations. At the same structures, 55 r²SCAN barriers differed in VASP by 0.04 eV (root mean square; 5% of their mean). Against the RPA at the same structures, 227 barriers differed by 14% of their mean in r²SCAN, 8% in HSE06, 7% in DD-PBE0 and 18% in HISS (root mean squares). On average r²SCAN's were 7% lower, and HISS's 7% higher. The following tests are of the same methods in amorphous In–Ga–Zn oxides, and not in this film. At 34 sites r²SCAN's search was repeated with twice the effort and another seed. Of their 50 lowest barriers, 37 stayed within 0.05 eV. The rest moved by a median of 24%, and three several-fold, mostly as the defect began in another form. At the full cutoff and with opposite finite differences, 12 hops' r²SCAN prefactors moved by 0.08 of a decade (root mean square; 20%), but the harmonic approximation itself wasn't tested. Converged again in cells eight times as large, in r²SCAN at the lower cutoff, 61 barriers moved by 0.10 eV (root mean square; 12% of their mean), and most where the defect rearranges the film widely. Nine more had saddles whose filled level lay over r²SCAN's conduction edge or within 0.3 eV of it, and at least four of those ionised. Even with their electrons kept at the defect, the nine fell by 25% on average (17% in HSE06 at those structures), and two by over 75%. ", "lab_check": "Nothing that this method gives for defects in this film has been checked against measurements. Against six measured amorphous oxides with Sn or Mg, HSE06's gaps were on average 31% too narrow, and HISS's and DD-PBE0's 12 and 15% off (root mean squares). What follows is of the same method in oxides of In, Ga and Zn alone. We found no measurement of single hops in a film, or of H⁻'s, so only H⁺'s long-range diffusion was tested. For H⁺ in crystalline In₂O₃, HSE06's diffusivity at 450 °C was 6 times the measured one, within our bar of 30 times, but its activation energy was 44% (0.21 eV) too high, which misses our bar of 25%. In amorphous InGaZnO₄, HSE06's diffusivity (a geometric mean of eight cells) was off from four measured ones by a factor of 12 (from the logarithms' root mean square), within the bar of 30, being about 12 times too low at 100 °C and 19 times too high at 400. Its activation energy was 54% (0.44 eV) over the slope through those four, which misses the bar of 25%, and the other methods' were 46 to 68% over. The search was widened after the first comparison, in which HSE06 had a factor of 14 and 61%. The four are from one study, by way of a later paper's figure, of films rich in H whose ratio we took to be 1:1:1, and don't lie on one line: deuterium's slope up to 200 °C is 0.89 eV, and H's from 300 °C is 1.29. In crystalline ZnO, where we set no bar as measured slopes disagree, HSE06's diffusivity at 300 °C was about 85 times two measured ones, which traps may lower. Models of films' anneals and transistors' drift that were built on like calculations have missed their tests against measurements.", "cell": {"atoms": "In50 Si10 O95", "side_Å": 12.66, "film's_density_g/cm³": 6.14}, "site": "cell 4, site 118, an O that was chosen at random, apart from its cell's others", "charges": [{"charge": "+1", "start": {"hydrogen_is": "a hydroxyl", "hydrogen": [{"nearest_O_Å": 0.985, "next_O_Å": 1.89, "between_those_O_Å": 2.87, "nearest_O's_metals": "In at 2.29 Å (6 O), In at 2.29 Å (6 O), In at 2.36 Å (6 O)", "Bader_charge_e": 0.6}]}, "search": "17 relaxations at neighbouring places, 25 NEBs and 23 saddles", "hops": [{"hop": "the proton moves to another O", "saddles_on_the_way": 1, "H_moves_Å": [1.36], "film's_change": {"furthest_move": "In by 0.55 Å", "move_over_0.5_Å": "1 In and 1 O", "bonds_made": "1 In–O"}, "saddle": {"its_unstable_mode_moves_most": "H", "hydrogen": [{"nearest_O_Å": 1.182, "next_O_Å": 1.3, "between_those_O_Å": 2.48, "nearest_O's_metals": "In at 2.11 Å (5 O), In at 2.15 Å (6 O), In at 2.29 Å (6 O)", "Bader_charge_e": 0.61}], "atoms_within_3.5_Å_of_the_moving_H_xyz": "H 0.00 0.00 0.00; O -0.21 0.76 -0.88; O 0.10 -0.98 0.86; In -0.84 -0.86 -2.06; O 2.10 1.28 0.40; In -1.98 1.86 -0.35; O 1.42 -0.76 -2.28; In 2.25 -0.57 1.63; In 1.83 1.34 -1.73; In -1.88 -1.22 1.90; O -0.83 2.46 1.44; O -2.99 0.27 0.88; O -2.78 0.07 -1.80; In 1.23 2.80 1.45; In 0.23 -3.18 1.25", "imaginary_wavenumber_cm⁻¹": 907}, "end": {"hydrogen_is": "a hydroxyl", "hydrogen": [{"nearest_O_Å": 0.98, "next_O_Å": 1.89, "between_those_O_Å": 2.63, "nearest_O's_metals": "In at 2.19 Å (6 O), In at 2.19 Å (6 O), In at 2.26 Å (6 O)", "Bader_charge_e": 0.6}]}, "end_over_the_start_eV": {"r²SCAN": 0.09, "HSE06": 0.16, "DD-PBE0": 0.17, "HISS": 0.25, "HSE06, relaxed": 0.13}, "barrier_eV": {"r²SCAN": 0.34, "HSE06": 0.41, "DD-PBE0": 0.44, "HISS": 0.54, "HSE06, relaxed": 0.41}, "barrier's_range_across_methods": {"eV": 0.2, "percent_of_their_mean": 47}, "zero-point_change_eV": -0.14, "rates": {"100 °C": {"prefactor_THz": 610.0, "log10_of_the_rate_per_second": {"r²SCAN": 10.2, "HSE06": 9.2, "DD-PBE0": 8.9, "HISS": 7.5, "HSE06, relaxed": 9.3}, "range_in_decades": 2.7, "H's_rate_over_D's": 4.4}, "250 °C": {"prefactor_THz": 170.0, "log10_of_the_rate_per_second": {"r²SCAN": 10.9, "HSE06": 10.3, "DD-PBE0": 10.0, "HISS": 9.0, "HSE06, relaxed": 10.3}, "range_in_decades": 1.9, "H's_rate_over_D's": 2.9}, "400 °C": {"prefactor_THz": 89.0, "log10_of_the_rate_per_second": {"r²SCAN": 11.4, "HSE06": 10.9, "DD-PBE0": 10.7, "HISS": 9.9, "HSE06, relaxed": 10.9}, "range_in_decades": 1.5, "H's_rate_over_D's": 2.3}}}, {"hop": "the proton moves to another O", "saddles_on_the_way": 2, "H_moves_Å": [3.22], "film's_change": {"furthest_move": "In by 0.63 Å", "move_over_0.5_Å": "1 In and 1 O", "bonds_made": "1 In–O"}, "saddle": {"its_unstable_mode_moves_most": "H", "hydrogen": [{"nearest_O_Å": 1.214, "next_O_Å": 1.28, "between_those_O_Å": 2.45, "nearest_O's_metals": "In at 2.16 Å (6 O), In at 2.20 Å (6 O), In at 2.34 Å (6 O)", "Bader_charge_e": 0.59}], "atoms_within_3.5_Å_of_the_moving_H_xyz": "H 0.00 0.00 0.00; O -0.34 -0.25 -1.14; O 0.75 0.47 0.93; In 1.93 0.26 -0.92; O -1.28 -1.62 0.88; In -2.45 -0.47 -0.54; O 1.73 -1.85 -0.38; In -0.22 -2.40 -1.06; In -0.68 1.98 1.77; O -2.41 1.08 1.07; In 1.31 -0.33 3.06; O 1.62 2.09 -2.10", "imaginary_wavenumber_cm⁻¹": 1135}, "end": {"hydrogen_is": "a hydroxyl", "hydrogen": [{"nearest_O_Å": 0.993, "next_O_Å": 1.67, "between_those_O_Å": 2.66, "nearest_O's_metals": "In at 2.21 Å (6 O), In at 2.39 Å (6 O), In at 2.46 Å (6 O)", "Bader_charge_e": 0.61}]}, "end_over_the_start_eV": {"r²SCAN": -0.6, "HSE06": -0.55, "DD-PBE0": -0.54, "HISS": -0.48, "HSE06, relaxed": -0.59}, "barrier_eV": {"r²SCAN": 0.69, "HSE06": 0.73, "DD-PBE0": 0.75, "HISS": 0.84, "HSE06, relaxed": 0.72}, "barrier's_range_across_methods": {"eV": 0.15, "percent_of_their_mean": 19}, "zero-point_change_eV": -0.12, "rates": {"100 °C": {"prefactor_THz": 370.0, "log10_of_the_rate_per_second": {"r²SCAN": 5.2, "HSE06": 4.7, "DD-PBE0": 4.5, "HISS": 3.2, "HSE06, relaxed": 4.8}, "range_in_decades": 2.0, "H's_rate_over_D's": 4.4}, "250 °C": {"prefactor_THz": 110.0, "log10_of_the_rate_per_second": {"r²SCAN": 7.3, "HSE06": 7.0, "DD-PBE0": 6.8, "HISS": 5.9, "HSE06, relaxed": 7.1}, "range_in_decades": 1.4, "H's_rate_over_D's": 2.9}, "400 °C": {"prefactor_THz": 56.0, "log10_of_the_rate_per_second": {"r²SCAN": 8.6, "HSE06": 8.3, "DD-PBE0": 8.1, "HISS": 7.5, "HSE06, relaxed": 8.3}, "range_in_decades": 1.1, "H's_rate_over_D's": 2.3}}}, {"hop": "the proton moves to another O", "saddles_on_the_way": 3, "H_moves_Å": [2.17], "film's_change": {"furthest_move": "In by 0.98 Å", "move_over_0.5_Å": "3 In and 5 O", "bonds_broken": "5 In–O", "bonds_made": "4 In–O"}, "saddle": {"its_unstable_mode_moves_most": "H", "hydrogen": [{"nearest_O_Å": 1.114, "next_O_Å": 1.37, "between_those_O_Å": 2.47, "nearest_O's_metals": "In at 2.07 Å (5 O), In at 2.20 Å (6 O), In at 2.28 Å (6 O)", "Bader_charge_e": 0.62}], "atoms_within_3.5_Å_of_the_moving_H_xyz": "H 0.00 0.00 0.00; O 1.03 -0.29 -0.30; O -1.11 0.63 0.50; In 1.86 1.28 0.75; O -0.58 -0.46 -2.45; In -2.20 0.31 -1.37; O -0.33 -2.77 -0.14; In 1.75 -2.07 0.77; In 1.46 -0.10 -2.53; O 1.21 0.98 2.79; In -1.21 2.60 1.50; O 0.74 3.09 0.70; In -0.26 -0.43 3.41; In -0.91 -2.47 -2.28", "imaginary_wavenumber_cm⁻¹": 371}, "end": {"hydrogen_is": "a hydroxyl", "hydrogen": [{"nearest_O_Å": 0.994, "next_O_Å": 1.69, "between_those_O_Å": 2.67, "nearest_O's_metals": "In at 2.22 Å (6 O), In at 2.27 Å (5 O), In at 2.44 Å (6 O)", "Bader_charge_e": 0.61}]}, "end_over_the_start_eV": {"r²SCAN": 0.68, "HSE06": 0.81, "DD-PBE0": 0.85, "HISS": 1.09, "HSE06, relaxed": 0.72}, "barrier_eV": {"r²SCAN": 0.98, "HSE06": 1.15, "DD-PBE0": 1.21, "HISS": 1.51}, "barrier's_range_across_methods": {"eV": 0.53, "percent_of_their_mean": 44}, "zero-point_change_eV": -0.17, "rates": {"100 °C": {"prefactor_THz": 41000.0, "log10_of_the_rate_per_second": {"r²SCAN": 3.3, "HSE06": 1.0, "DD-PBE0": 0.3, "HISS": -3.8}, "range_in_decades": 7.2, "H's_rate_over_D's": 2.6}, "250 °C": {"prefactor_THz": 14000.0, "log10_of_the_rate_per_second": {"r²SCAN": 6.7, "HSE06": 5.0, "DD-PBE0": 4.5, "HISS": 1.6}, "range_in_decades": 5.1, "H's_rate_over_D's": 2.0}, "400 °C": {"prefactor_THz": 8300.0, "log10_of_the_rate_per_second": {"r²SCAN": 8.6, "HSE06": 7.3, "DD-PBE0": 6.9, "HISS": 4.6}, "range_in_decades": 4.0, "H's_rate_over_D's": 1.7}}, "notes": ["At the saddle, relaxing in HSE06 led to another structure, with a move of 0.5 Å, so that has no value.", "Its prefactor is unusually large, as the modes are much softer at the saddle. The harmonic rate may be too high, or another of its saddles may limit it."]}]}, {"charge": "−1", "start": {"hydrogen_is": "H on metal", "hydrogen": [{"nearest_O_Å": 2.516, "its_metals": "In at 1.91 Å (5 O), In at 1.93 Å (6 O)", "Bader_charge_e": -0.41}]}, "search": "22 relaxations at neighbouring places, 13 NEBs and 20 saddles", "ionising": "It can give electrons to the conduction band, as it becomes a hydroxyl. In r²SCAN the lowest such way found has its top 0.74 eV over the start. That is only an upper bound, and has no rate, since the band lies well over its true edge at this k-point.", "hops": "None with a converged saddle and its electrons trapped all the way was found within about 2.5 eV, which doesn't show that there is none."}], "note_on_the_runs": "A run of rough relaxations has up to four, with the time of all and the steps of the longest.", "run_times": ["rough r²SCAN relaxations of a search, in our DFT code, 11 runs (156 atoms): 117 to 616 s each on 4 vCPUs (AMD EPYC).", "rough r²SCAN bands, with their saddles and descents, in our DFT code, 38 runs (156 atoms): 234 to 4,567 s each on 4 vCPUs (AMD EPYC, Intel Xeon).", "r²SCAN saddle search and single point, in our DFT code, 4 runs (156 atoms): 204 to 268 s each on 8 vCPUs (AMD EPYC).", "single points in HSE06, DD-PBE0, HISS, with the search for lower states, in our DFT code, 6 runs (156 atoms): 35 to 38 s each on one H100.", "HSE06 saddle search and single point, in our DFT code, 3 runs (156 atoms): 27 to 46 s each on one H100.", "r²SCAN relaxation and single point, in our DFT code, 3 runs (156 atoms): 143 to 184 s each on 8 vCPUs (AMD EPYC).", "HSE06 relaxation and single point, in our DFT code, 3 runs (156 atoms): 20 to 21 s each on one H100.", "the whole cell's rough r²SCAN force constants, by finite differences, in our DFT code, 4 runs (156 atoms): 135 to 137 s each on one H100."]}